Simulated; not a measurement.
{"formula": "CaY5", "space_group": "Amm2", "property": "orbital make-up of the electronic states", "method": {"name": "r²SCAN, with Löwdin's projections of the states", "program": "our DFT code", "known_error": "In our tests on 61 crystals, our DFT code and VASP agreed within 0.05 eV on a centre and 1 point on a share nine times in ten, but another choice of orbitals often changes a share by 10 to 60% of itself, and typically moves a centre by 0.1 eV, or by 0.3 for an early metal's d and 0.7 for a metal's p."}, "notes": ["Our DFT code projects the states on free atoms' orbitals, made orthogonal by Löwdin's method, and our own script averages over energy, so counts and shares are approximate.", "A shell's centre is the mean energy of the middle 80% of its filled states, over all its element's atoms, and its marks are the means around their 10% and 90% points. Its count includes its share of the bonds, so a formally empty shell has one too.", "Energies are from the Fermi level, and states are counted down to −17 eV. A shell may have gaps between its marks, so its centre is a mean and needn't be a level. Weight in a distant band can pull a mark far out, and the centre too.", "Densities of states are of both spins, and are converged to about 5%, except beside narrow peaks and in dips. Those at the Fermi level are averaged over about 0.1 eV, so beside a steep edge they take in its tail.", "The rest of the states lies in shells that aren't named, such as most elements' outer s, or in no orbital, as between the atoms. Most metals' empty p shells aren't projected on, so their neighbours' counts and shares take in part of that weight.", "The empty d shell of Ca is projected on for the shares, and not for the counts.", "The d shells of Ca and Y are wide enough to take in part of the neighbours' states, so their weight in the filled states and at the Fermi level can be too high.", "The remaining notes are on the crystal's structure and ground state.", "r²SCAN can give a metal moments that are too large, or that the real one lacks, and can choose the wrong order."], "caution": "The crystal's structure or ground state is in some doubt; see the notes after the results.", "structure": {"cell": {"a": 5.916, "b": 3.658, "c": 19.131}, "sites": [["Ca", "2a", 0, 0, 0], ["Y", "2a", 0, 0, 0.3308], ["Y", "2a", 0, 0, 0.6684], ["Y", "2b", 0.5, 0, 0.112], ["Y", "2b", 0.5, 0, 0.4411], ["Y", "2b", 0.5, 0, 0.7769]], "relaxed_in": "r²SCAN", "starting_structure": "a calculated one from the Alexandria database"}, "values": {"filled_shells": {"Y 4d": {"electrons_per_atom": 2.1, "centre_eV": -0.99, "lower_mark_eV": -2.0, "upper_mark_eV": -0.3}}, "states_at_the_fermi_level_per_eV_per_atom": 0.82, "mean_states_per_eV_per_atom_in_ranges_from_the_fermi_level": {"−1.5 to 0 eV": 1.12, "−0.3 to 0 eV": 0.76, "0 to 0.3 eV": 1.09, "0 to 1.5 eV": 1.5}, "shares_at_the_fermi_level_percent": {"Y 4d": 78, "Ca 3d": 8, "the rest": 14}, "states_at_the_fermi_level_per_eV_per_atom_of_its_element": {"Ca 3d": 0.39, "Y 4d": 0.77}}, "ground_state": {"method": "r²SCAN", "program": "our DFT code", "energy_above_hull_meV_per_atom": 44, "magnetic_order": "antiferromagnetic", "kind_of_order_is_decided_in_this_method": false}, "notes_on_the_results": {"notes": ["Within 1.5 eV of the Fermi level the density of states, per eV and atom and averaged over about 0.1 eV, is highest (2.16) at +1.15 eV. Within 1.5 eV of the Fermi level it is lowest (0.75) at −0.15 eV.", "The remaining notes are on the crystal's structure and ground state.", "The magnetic order is undecided, since the lowest states are too close to rank with confidence.", "In its magnetic order, a distortion shifts atoms by up to 0.02 Å, which is averaged out in the structure that is given."]}, "run_times": {"this_property": ["Our DFT code, r²SCAN single point with density of states, 2 runs (12 atoms, 300 k-points, 1,944-point k-mesh for the density of states, spin-polarised): 3.5 to 7.6 min each on 16 vCPUs.", "Of these, the runs added for the analysis of the shells (methods run: r²SCAN) used 2.0 vCPU-hours.", "Of these, the runs added for the analysis of the Fermi level (methods run: r²SCAN) used 56 vCPU-minutes.", "A calculation may also rest on runs that weren't added for it."]}}